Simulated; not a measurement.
{"formula": "Y8GeTe4Se3", "space_group": "R-3m", "property": "electric field gradients and quadrupole couplings", "method": {"name": "r²SCAN+rVV10", "program": "dft", "known_error": "In our tests on 74 crystals, 83 quadrupole couplings of various elements lay typically 10% from the measured ones, and within 25% four times in five, though small ones can be far off."}, "notes": ["The gradients are for atoms at rest. Vzz is the tensor's principal value of largest size. A coupling is the size of eQVzz/h, for the isotope's tabulated quadrupole moment Q (Stone, IAEA, INDC(NDS)-0833, 2021). A site's number counts its element's sites in the structure's order.", "Spin–orbit coupling is left out, which can move the gradients at and beside Te. In our tests it moved some heavy elements' by next to nothing, and Bi's in Bi₂Se₃ by over half."], "caution": "Some of these results are doubtful; see the notes after them.", "structure": {"cell": {"a": 8.354, "c": 21.082}, "sites": [["Y", "6c", 0, 0, 0.2612], ["Y", "18h", 0.1633, 0.8367, 0.0723], ["Ge", "3a", 0, 0, 0], ["Te", "3b", 0, 0, 0.5], ["Te", "9d", 0.5, 0, 0.5], ["Se", "9e", 0.5, 0, 0]], "relaxed_in": "r²SCAN+rVV10", "starting_structure": "a calculated one from the Alexandria database"}, "values": {"sites": {"Y1": {"Vzz_1e21_V_per_m2": 0.03}, "Y2": {"Vzz_1e21_V_per_m2": -3.71, "asymmetry": 0.04}, "Ge": {"Vzz_1e21_V_per_m2": 0.16, "asymmetry": 0.0, "Vzz_axis": "along c", "isotope": "73Ge", "quadrupole_coupling_size_MHz": 0.744, "highest_NQR_line_MHz": 0.124}, "Te1": {"Vzz_1e21_V_per_m2": 5.48, "asymmetry": 0.0}, "Te2": {"Vzz_1e21_V_per_m2": 5.03, "asymmetry": 0.13}, "Se": {"Vzz_1e21_V_per_m2": 1.27, "asymmetry": 0.45}}}, "ground_state": {"method": "r²SCAN+rVV10", "program": "dft", "energy_above_hull_meV_per_atom": 13, "magnetic_order": "none"}, "notes_on_the_results": {"notes": ["At Ge, a coarser mesh of k-points changes the gradient by 15%.", "By Löwdin's projections, Ge's p orbital along the axis of Vzz holds 1.15 electrons, and the two across it 1.14 each on average. These counts move charge from anions to cations, so they compare only between sites with like neighbours, and to about 0.03 electron. In our tests an imbalance of under 0.2 electron followed the gradient poorly.", "At Y1, Y2, Te1, Te2 and Se, a coarser mesh of k-points may change the gradient by up to a quarter, or by 0.04 × 10²¹ V/m² where it is small.", "At Y1 the asymmetry comes out as 0.00. Only Vzz is given as a value, and it shows only that the gradient is near zero, since in a metal so small a one may be mostly the k-mesh's noise."]}, "run_times": {"this_property": ["r²SCAN+rVV10 single point with electric field gradients, 2 runs (16 atoms): 13 s (6×6×6 k-mesh) and 27 s (448 k-points) on 16 vCPUs (AMD EPYC).", "r²SCAN+rVV10 single point (16 atoms, 8×8×8 k-mesh): 41 s on 16 vCPUs (AMD EPYC).", "Together these used 22 vCPU-minutes."]}}